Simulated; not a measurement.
{"property": "binding of a point defect to a dislocation", "host": "CdTe", "host_structure": "zinc-blende", "dislocation": "30° Shockley partial", "burgers_vector": "1/6⟨112⟩, 2.68 Å long", "line": "⟨110⟩", "glide_plane": "{111}", "core": "Te core", "form": "another bonding, which relaxed from the start 'glide set, with its core atoms paired along the line'", "defect": "interstitial Li", "series": ["Interstitials at the 30° Shockley partial (Te core) in CdTe, by defect", "Interstitial Li at the dislocations of CdTe, by dislocation"], "definition": "The defect's energy in the perfect crystal less that at its best place found at the core, each over the same cell without it, so that a positive value means attraction. The defect is defined by the atoms added and removed, and may take any shape. The main value has the Fermi level 57% of the way up each method's own gap, which is about as near to the middle as the clean cores stay neutral in HSE06, and on each side the charge that HSE06 makes stable there, among those found. The cores' own bands keep their filling.", "cell": "A periodic cell of 576 atoms, 18.5 Å long along the line, has two straight dislocations of opposite sign, joined by a ribbon of intrinsic stacking fault. Each lies 22 Å from the nearest other, and the cell was strained to cancel its mean stress, except along the line. The two cores are chemically unlike, and can carry opposite charges, which shifts each one's electrostatic potential. One dislocation takes the defect.", "method": "Plane-wave PAW DFT in our DFT code, at 0 K, with no vibrations or spin–orbit coupling. Every run has a cutoff of 330 eV (the middle of its fade, and below the program's default for many elements), with our DFT code's larger frozen core for Cd and Te, and Gaussian smearing of 0.01 eV. r²SCAN relaxed the structures, at its own lattice. The values in HSE06 and a dielectric-dependent r²SCAN hybrid (13.3% exact exchange, which is 1/ε∞ in r²SCAN) are single points on those. Each supercell's energy follows our DFT code's search for lower electronic states, magnetic ones included. The reference is a perfect supercell of 576 atoms with the same length along the line. Forces are under 0.02 eV/Å, at the k-point (¼, ¼, ¼). Charged cells have Kumagai and Oba's correction, with r²SCAN's static permittivity (a mean of 10.7), and the two cells are aligned by the potential at the atoms farthest from the cores. A charge counts only where our own test finds its carriers bound to the defect, and not spread through the cell or along a core. A carrier that only a hybrid's own relaxation would trap is missed.", "search": "At the core the learned potential PET-MAD made 96 relaxations, from unlike hollows and other places and from random leaps. At each charge of the main search another learned potential relaxed 76 starts. In 120 more in all, the interstitial had changed places with a near atom. DFT relaxed 23 structures: the lowest of those, and at other charges its own lowest. The perfect crystal was searched likewise, with 7 in DFT.", "known_errors": "This kind of calculation missed its small check against measurements. In Si, r²SCAN binds neutral O 44% and neutral B 90% more strongly than measured, and neutral Au 53% more weakly, though measurements average over sites. A weaker check of sites, mostly against images of nitride alloys, passed with 9 of 10: in eight cases in GaN, AlN and diamond (four from one experiment) r²SCAN puts the solute on the observed side of the core, as its size alone would, and in GaN it picks the dislocation that gathers more Al, but not the one that gathers more Mg. Binding energies in other hosts, and the charge levels, are unchecked. In 15 repeats, a cell with 1.8 times the atoms changed r²SCAN's binding by 0.025 eV (3%) on average, and by up to 0.08 eV (20%) for a charged dopant in GaAs. In 5, a longer line changed it by 0.016 eV (1%) on average. In 29 random cases, two searches from different seeds, one twice as wide and neither with exchanges of atoms, gave main values within 0.05 eV in 25. For a vacancy and an interstitial in SiC they differed by 0.6 and 0.7 eV (19 and 66%). In 6 cases the energy at some charge differed by over 0.1 eV, so the other charges and the levels are less sure. On 67 bindings in 14 semiconductors, r²SCAN in VASP differed by 0.024 eV (2%) on average, and at most by 0.18 eV (43%), for Cu in InP. That leaves out five in which VASP ended in another spin state, and those in which it gave no value. In 58 tests of r²SCAN, PBEsol and RPBE on small cells, these settings gave forces within 0.5% of those at 600 eV with the default cores.", "doubts": ["A charged defect's binding here includes the electrostatic potential of a charged line, which depends on the distance to the other core, and in a real crystal on its screening."], "charge": {"at_the_core": 1, "in_the_perfect_crystal": 1}, "binding_energy_eV": {"r²SCAN": 0.66, "HSE06": 0.71, "dielectric-dependent r²SCAN hybrid": 0.72}, "agreement": "All find attraction. They span 0.06 eV, or 9% of their mean size.", "by_charge": {"+3": {"r²SCAN at the core": "4 Te + 2 Cd at 2.71–3.35 Å, 0.0 μB, but not stable while the clean core is neutral, so the core itself may hold these carriers", "r²SCAN in the perfect crystal": "leaves holes in a band"}, "+2": {"r²SCAN at the core": "4 Te + 1 Cd at 2.70–3.17 Å, 1.0 μB, but not stable while the clean core is neutral, so the core itself may hold these carriers", "r²SCAN in the perfect crystal": "not calculated"}, "+1": {"r²SCAN at the core": "4 Te + 2 Cd at 2.67–3.32 Å, 0.0 μB", "r²SCAN in the perfect crystal": "4 Te + 6 Cd at 2.83–3.37 Å, 0.0 μB", "binding_eV": {"r²SCAN": 0.66, "HSE06": 0.71}}, "0": {"r²SCAN at the core": "leaves electrons in a band", "r²SCAN in the perfect crystal": "leaves electrons in a band"}, "−1": {"r²SCAN at the core": "leaves electrons in a band", "r²SCAN in the perfect crystal": "leaves electrons in a band"}}, "charge_levels": {"about": "Transitions between the charges that count, in eV above the perfect crystal's valence edge, so with no shallow, hydrogen-like ones. HSE06 has only the charges that r²SCAN makes stable, or nearly so, in or near its gap, at the core or in the crystal. The core's are given only within the window in which the clean core stays neutral, as judged by the clean array's bands and by opening or forming a bond to trap two carriers, with like trials of one. Here it's narrowed by a deeper trap, which separate runs found by relaxing a guest's charged form without the guest.", "r²SCAN": {"crystal's_gap": 1.17, "in_the_perfect_crystal": "none found", "window": [0.55, 1.12], "at_the_core": "none found", "binding_eV_with_the_Fermi_level_at_the_window's_ends": [0.66, 0.66]}, "HSE06": {"crystal's_gap": 1.52, "in_the_perfect_crystal": "none found", "window": [0.86, 1.46], "at_the_core": "none found", "binding_eV_with_the_Fermi_level_at_the_window's_ends": [0.71, 0.71]}}, "by_place": {"about": "r²SCAN's binding at each unlike place that it relaxed, with the charge +1 there and in the perfect crystal.", "columns": ["x from the core's middle (Å)", "y", "the clean site's volume (% over the crystal's)", "nearest atoms", "binding (eV)"], "rows": [[2.7, -1.2, -0.4, "4 Te + 2 Cd at 2.67–3.32 Å", 0.66], [-0.2, 1.5, 2.0, "4 Te + 3 Cd at 2.72–3.22 Å", 0.64], [0.5, 0.8, 2.3, "4 Te + 1 Cd at 2.69–2.98 Å", 0.61], [1.0, -0.7, -0.5, "3 Te + 1 Cd at 2.64–3.20 Å", 0.58], [-1.4, -1.3, -0.6, "4 Te + 2 Cd at 2.63–3.22 Å", 0.58]]}, "structures_in_r²SCAN": {"about": "Of the main states. Atoms are given in Å from the guest, with z along the line, and at the core y normal to {111}. The crystal's nearest neighbours are 2.84 Å apart. An interstitial's clean site is the six nearest atoms of the clean cell. A Löwdin charge depends on its basis, and suits only a comparison of the two places.", "clean_core": {"period_ang": 9.27, "in_9.27_ang_of_line": {"rings_of_3_4_5_or_7_atoms": {"4": 1}, "atoms_without_their_four_usual_neighbours": {"Te bonded to 3 Cd": 2}}, "shortest_and_longest_bonds_ang": {"Cd–Te": [2.76, 2.94]}, "least_and_greatest_bond_angle_deg": [84, 134]}, "at_the_core": {"ang_from_the_core's_middle": 2.9, "side": "the extra half-plane's (compressed)", "clean_site's_Voronoi_volume_percent_over_the_crystal's": -0.4, "electron's_potential_energy_at_the_clean_site_over_the_far_atoms'_eV": 0.47, "nearest_atoms": "4 Te + 2 Cd at 2.67–3.32 Å", "host_atoms_that_moved_over_0.3_bonds": 1, "Lowdin_charge_e": 0.56, "moment_added_to_the_cell_muB": 0.0, "charge_correction_eV": 0.06, "atoms": ["Li 0.00 0.00 0.00", "Te -1.00 0.69 2.38", "Te -1.01 0.59 -2.47", "Te 2.87 0.79 0.04", "Te 0.39 -3.01 0.41", "Cd -0.95 -2.20 -2.00", "Cd 1.55 1.73 -2.36", "Cd 1.58 1.76 2.47", "Cd -0.90 -2.05 2.86", "Cd 3.06 -2.06 0.20", "Cd -3.24 1.69 -1.15", "Te -4.75 0.79 1.05", "Te -3.60 -3.05 -1.55", "Te 1.23 4.53 1.87"]}, "in_the_perfect_crystal": {"nearest_atoms": "4 Te + 6 Cd at 2.83–3.37 Å", "host_atoms_that_moved_over_0.3_bonds": 0, "Lowdin_charge_e": 0.57, "moment_added_to_the_cell_muB": 0.0, "charge_correction_eV": 0.06, "atoms": ["Li 0.00 0.00 0.00", "Te 2.67 0.94 0.00", "Te 0.00 -2.83 0.00", "Te -1.33 0.94 -2.31", "Te -1.34 0.94 2.31", "Cd 1.38 1.94 2.38", "Cd -1.38 -1.94 2.38", "Cd -1.37 -1.95 -2.38", "Cd 1.37 1.94 -2.38", "Cd -2.75 1.95 0.00", "Cd 2.75 -1.95 0.00"]}}, "run_times": ["r²SCAN relaxation of the host alone in the dipole's cell, with a search for lower electronic states, in our DFT code (576 atoms): 81 s on one H200.", "a search of a defect's sites and shapes, with the learned potential PET-MAD, 2 runs (576 atoms): 323 to 428 s each on 16 vCPUs (AMD EPYC 9755).", "r²SCAN relaxation of the defect in the dipole's cell, with a search for lower electronic states, in our DFT code, 23 runs (577 atoms): 73 to 168 s each on one H100.", "relaxations with a learned potential, and not DFT, 12 runs (577 atoms): 7 to 17 s each on one shared H100.", "r²SCAN relaxation of the host after the guest has left, in the dipole's cell, with a search for lower electronic states, in our DFT code, 7 runs (576 atoms): 91 to 119 s each on one H100.", "HSE06 single point of the defect in the dipole's cell, with a search for lower electronic states, in our DFT code, 3 runs (577 atoms): 159 to 167 s each on one H100.", "HSE06 single point of the host alone in the dipole's cell, with a search for lower electronic states, in our DFT code (576 atoms): 143 s on one H200.", "r²SCAN relaxation of carriers that the clean core traps, in the dipole's cell, with a search for lower electronic states, in our DFT code, 7 runs (576 atoms): 87 to 180 s each on one H100.", "HSE06 single point of carriers that the clean core traps, in the dipole's cell, with a search for lower electronic states, in our DFT code, 3 runs (576 atoms): 159 to 165 s each on one H100.", "dielectric-dependent r²SCAN hybrid single point of the defect in the dipole's cell, with a search for lower electronic states, in our DFT code (577 atoms): 254 s on one H100.", "dielectric-dependent r²SCAN hybrid single point of the host alone in the dipole's cell, with a search for lower electronic states, in our DFT code (576 atoms): 204 s on one H200.", "r²SCAN relaxation of the host alone in the perfect supercell, with a search for lower electronic states, in our DFT code (576 atoms): 61 s on one H100.", "r²SCAN relaxation of the defect in the perfect supercell, with a search for lower electronic states, in our DFT code, 7 runs (577 atoms): 69 to 98 s each on one H100.", "HSE06 single point of the defect in the perfect supercell, with a search for lower electronic states, in our DFT code (577 atoms): 177 s on one H100.", "HSE06 single point of the host alone in the perfect supercell, with a search for lower electronic states, in our DFT code (576 atoms): 135 s on one H200.", "dielectric-dependent r²SCAN hybrid single point of the defect in the perfect supercell, with a search for lower electronic states, in our DFT code (577 atoms): 233 s on one H100.", "dielectric-dependent r²SCAN hybrid single point of the host alone in the perfect supercell, with a search for lower electronic states, in our DFT code (576 atoms): 201 s on one H200."]}